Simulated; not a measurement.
{"formula": "Hg2Cd2ZnTe5", "space_group": "I-4m2", "property": "vacancy", "of": {"defect": "Zn vacancy", "charge": 0}, "method": {"name": "r²SCAN+rVV10 supercell, relaxed in a fixed cell", "program": "dft", "known_error": "In 25 pure metals the vacancy's energy was 0.3 eV from the measured one on average and up to 1.1 eV off, and five vacancies other than O's in compounds with a gap were 0.2 to 1.1 eV too low; no alloy or metallic compound was checked, and of magnetic compounds only two oxides, whose O vacancies were 0.3 and 0.9 eV too high."}, "notes": ["It is in a supercell of 60 atoms that repeats every 10.1 Å.", "In the compound the chemical potential of Zn is at most its element's, and wherever it is lower, the vacancy costs less by as much.", "This functional tends to spread holes that may really be localised, with a distortion and a deep level, and no starting structure was made to localise a single one.", "Only the neutral defect was calculated, though in a crystal with a gap a charged one may cost less.", "The values leave out spin–orbit coupling.", "The remaining notes are on the crystal's structure and ground state.", "The ground state's two gaps alone don't show whether spin–orbit coupling has inverted the bands.", "With spin–orbit coupling a gap in r²SCAN+rVV10 is usually too narrow, unless the bands are inverted, so it needn't be nearer the real one than the gap without."], "caution": "Some of these results are doubtful; see the notes after them.", "values": {"formation_energy_with_its_atom_put_in_its_element_eV": 2.22, "the_same_with_no_atom_moved_eV": 2.56, "element_as": "hcp Zn (space group P6_3/mmc)", "change_of_net_moment_muB": 0.0}, "structure": {"cell": {"a": 4.536, "c": 32.356}, "sites": [["Hg", "4e", 0, 0, 0.1985], ["Cd", "4e", 0, 0, 0.4046], ["Zn", "2a", 0, 0, 0], ["Te", "2c", 0, 0.5, 0.25], ["Te", "4f", 0, 0.5, 0.0438], ["Te", "4f", 0, 0.5, 0.6467]], "relaxed_in": "r²SCAN+rVV10", "starting_structure": "a calculated one, made by putting other elements into a structure from the Materials Project or the Crystallography Open Database and relaxing it with the learned potential PET-OMat"}, "ground_state": {"method": "r²SCAN+rVV10", "program": "dft", "energy_above_hull_meV_per_atom": 11, "magnetic_order": "none"}, "notes_on_the_results": {"notes": ["Relaxing moves the nearest atoms: 4 Te by 0.12 Å inwards on average.", "The crystal's gap in r²SCAN+rVV10 is 0.46 eV, and the vacancy leaves 2.0 holes in the valence band or near it. Electrons or holes crowd the band of so small a cell, and an estimate of that, 0.21 eV, has been taken off the energy. Even so, the vacancy's energy can lie 0.5 eV from a lone one's.", "A learned potential (PET-OMat) gave DFT its first guess, and found no other low minimum by pushing the atoms around this vacancy. Two further starting structures for DFT had a new bond between two of the vacancy's anions. Those gave no clearly lower form. Also relaxed: the same site from a starting structure with bonded anions, 0.73 eV higher (its largest move is Te's 0.76 Å and its shortest new contact is Te–Te at 2.87 Å). A hybrid might put the form with bonded anions lowest, since a functional without exact exchange favours holes that are spread out. HSE with 34.5% exact exchange and spin–orbit coupling puts the Te–Te pair of CdTe's Cd vacancy 0.52 eV under the tetrahedral form (Kavanagh et al., arXiv:2103.00984).", "The remaining notes are on the crystal's structure and ground state.", "In r²SCAN+rVV10, a gap as narrow as this crystal's is often half the real one, or less."]}, "run_times": {"this_property": ["The learned potential PET-OMat, relaxations of a supercell with a vacancy (59 atoms, 1 defect position): 24 s on 16 vCPUs (AMD EPYC).", "r²SCAN+rVV10 relaxation in a fixed cell, 4 runs (6 k-points): from 55 s (60 atoms, 4 steps) to 1.9 min (59 atoms, 8 steps) on 16 vCPUs (AMD EPYC), summing to 5.3 min.", "r²SCAN+rVV10 single point, 9 runs: from 37 s (59 atoms, 6 k-points) to 1.9 min (60 atoms, 24 k-points) on 16 vCPUs (AMD EPYC), summing to 11 min.", "r²SCAN+rVV10 single point (10 atoms, 144 k-points): 3 s on one H100 GPU.", "r²SCAN+rVV10 single point (10 atoms, 36 k-points): 31 s on 4 vCPUs (AMD EPYC 7R43).", "Together these used 4.5 vCPU-hours and 3 s of an H100.", "Its runs, timed or not, include those on the perfect crystal, but not any shared ones behind its element's energy."]}}